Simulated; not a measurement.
{"formula": "MoSe2", "space_group": "P6_3/mmc", "property": "the electronic and static permittivities, Born charges and optical vibrations at Γ", "method": {"name": "the dielectric response, starting from the crystal as relaxed in r²SCAN", "program": "our DFT code", "run_in": "r²SCAN", "as_run": ["Our DFT code calculated the response to a field and the vibrations at Γ by perturbation theory in r²SCAN, for the relaxed crystal."], "by_quantity": ["birefringence: r²SCAN, of the electrons alone, at long wavelengths; in size", "refractive index: r²SCAN, of the electrons alone, at long wavelengths"], "in_general": "Perturbation theory gives the electronic permittivity and, except in most magnets, the Born charges. Where it can't take the ground state's functional, another stands in. Harmonic vibrations give the ions' part. Against measurements, r²SCAN's electronic permittivity was typically 5% off (HSE06's 2%), at worst 31% high or 66% low, and the top frequency 3%. Across 120 crystals, r²SCAN's static permittivity was typically 4% off below 20, and 21% above. Our DFT code gives the electrons' response and force constants. A repeat uses VASP. Our own scripts take slopes where runs give only forces or Berry phases, impose symmetry and sum rules, find the modes, and apply Gonze and Lee's formulas.", "caveats": ["In our tests r²SCAN's ε∞ was 7% above measurement in GaAs, but 29% in Cu₂O, whose band edge has d states."]}, "notes": ["Our DFT code calculated the response to a field and the vibrations at Γ by perturbation theory in r²SCAN, for the relaxed crystal."], "caution": "Some of these results are doubtful; see the notes after them.", "structure": {"cell": {"a": 3.32, "c": 13.643}, "sites": [["Mo", "2c", "1/3", "2/3", 0.25], ["Se", "4f", "1/3", "2/3", 0.6288]], "relaxed_in": "r²SCAN", "starting_structure": "a calculated one from the Materials Project"}, "values": {"electronic_permittivity": 12.11, "static_permittivity": 12.4, "refractive_index": 3.48, "birefringence": 1.564, "lowest_optical_vibration_at_Γ_in_cm⁻¹": 17, "highest_vibration_at_Γ_without_the_longitudinal_shift_in_cm⁻¹": 353, "highest_vibration_at_Γ_with_the_longitudinal_shift_in_cm⁻¹": 353}, "notes_on_the_results": {"notes": ["Electronic permittivity ε∞, with the ions held: 15.39 in the plane of a and b and 5.56 along c, with a mean of 12.11. Well below the gap and above the vibrations, the mean gives a refractive index of 3.480, and the birefringence is 1.564, with the lower index for a field along c. In r²SCAN, whose gaps are usually too narrow, the least direct gap is only 1.47 eV, so the index and the figures that follow from it may be too large. In our tests r²SCAN's ε∞ was 7% above measurement in GaAs, but 29% in Cu₂O, whose band edge has d states.", "Born charges in e, as means over directions: Mo −1.28 (principal values −1.61, −1.61 and −0.61), Se +0.64 (principal values +0.31, +0.81 and +0.81).", "Static permittivity, with the ions free and the cell held: 15.8 in the plane of a and b and 5.60 along c, with a mean of 12.4. Of the 0.28 that the ions add to the mean, 0.27 comes from the vibration at 285 cm⁻¹ (kinetic energy 62% Mo and 38% Se). The polar vibrations' mean frequency, weighted by what each adds and taken over inverse squares, is 287 cm⁻¹.", "Optical vibrations at Γ, without the longitudinal shift, in cm⁻¹: 17 (×2), 28, 167 (×2), 168 (×2), 243, 244, 285 (×2), 285* (×2), 351*, 353. Those marked * are infrared-active. The lowest one's kinetic energy is 62% Se and 38% Mo, and the highest one's 62% Mo and 38% Se. With the field that a long polar wave brings, the highest frequency in any direction is 353 cm⁻¹.", "The lowest frequency is too near zero to tell whether the crystal would distort, since for such a vibration a real one under 20 cm⁻¹ can't be told from an imaginary one."], "on_the_method": {"caveats": ["In r²SCAN, whose gaps are usually too narrow, the least direct gap is only 1.47 eV, so the index and the figures that follow from it may be too large.", "The lowest frequency is too near zero to tell whether the crystal would distort, since for such a vibration a real one under 20 cm⁻¹ can't be told from an imaginary one."]}}, "run_times": {"this_calculation": ["Our DFT code, r²SCAN DFPT Γ-point phonons, permittivity and Born charges with their ground state (6 atoms, 300 k-points, 400-point k-mesh for the field's response in a reduced basis): 1.9 min on 16 vCPUs (Intel Xeon)."]}}